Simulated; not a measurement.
{"conductor": "Mo (bcc)", "boundary": "Σ3 (112)[1-10] symmetric tilt boundary (the coherent twin)", "disorientation_deg": 60, "series": ["The resistance of grain boundaries in Mo (bcc): symmetric tilt about [1-10]", "The resistance of grain boundaries in Mo (bcc): symmetric tilt about [-111]", "The resistance of grain boundaries in Mo (bcc): the misorientation of the (111) twin, on other planes through [1-10]", "The resistance of the Σ3 (112)[1-10] symmetric tilt boundary in cubic conductors"], "method": "Landauer transmission at zero bias between two semi-infinite perfect crystals, from plane-wave PAW DFT in our DFT code, in r²SCAN, PBEsol and LAK (the meta-GGA of Lebeda, Aschebrock and Kümmel), all on one structure. The junction's potential comes from a slab of 39 atoms, with about 15 Å or more of each crystal, k-points that span 38 Å or more, a Gaussian smearing of 0.1 eV and no search for lower electronic states. The program then solved that slab again with Fermi–Dirac occupations at 300 K, on k-points that it chose for an error of 1% in the resistance (194 inequivalent ones in r²SCAN, where the table of runs counts the first run's). Each crystal's potential comes from a bulk run of its own. The plane waves fade out smoothly around 450 eV in r²SCAN, 300 eV in PBEsol and 570 eV in LAK. The conductance per area, G, is averaged over the electrons' energies at 300 K, with the atoms at rest, and is summed over 1,149 inequivalent k-points in r²SCAN, which the program refined. With G₁ and G₂ the perfect crystals' ballistic conductances, the specific resistance is 1/G − (1/G₁ + 1/G₂)/2, a formula that takes the arriving electrons' directions to be randomised. 1 fΩ m² is 10⁻¹⁵ Ω m².", "structure_found_by": "The clean boundary is flat, ordered and at 0 K. 3,682 trials on interatomic potentials, ranked by the learned potential PET-MAD, proposed its forms. r²SCAN relaxed the best in a periodic bicrystal, whose boundaries are about 13 Å apart, and this is the lowest that ended soundly, or the simplest that ties with it. It was then set between two perfect crystals at r²SCAN's lattice, which were held at the offset of that bicrystal's grains, and r²SCAN relaxed the 19 Å between them again, in a slab with about 7 Å or more of each.", "tests": "On 15 ordered grain boundaries in 11 conductors, 25 Å of each crystal in the slab changed the resistance by at most 0.5%. Relaxing a region about 10 Å thicker around each of those boundaries changed its resistance by at most 2%. As a second code, SIESTA with TBtrans repeated 200 of our smaller ordered boundaries in PBEsol, on the same structures and by the same formula. Of those, 95 had a guest, and 183 were drawn at random. It gave no result on 2 more. Our DFT code's whole resistance differed from SIESTA's by a median 1.3%, and by at most 20%.", "lab_check": "This method missed its lab check. As a share of what measured polycrystals show for each boundary crossed, which is itself uncertain by up to twofold, the median resistance of clean coincidence boundaries was about 90% in Al, 20% in Cu and 20% in Ni. Against less certain measurements it was about 50% in Au and 80% in Mo. Aluminium's coherent twin resisted 9 times as much as in its one measurement, in each of two programs. Earlier studies by this method missed too, as real boundaries in bulk metals resisted more than the calculated ones.", "doubts": ["Some of these results are doubtful; see the notes after them."], "results": {"r²SCAN": {"specific_resistance_fOhm_m2": 0.653, "conductance_per_fOhm_m2": 0.6712, "perfect_crystal's_ballistic_conductance_per_fOhm_m2": 1.2, "percent_of_channels_reflected": 43.9, "program's_estimate_of_the_k_sum's_error_in_the_conductance_percent": 0.6}, "PBEsol": {"specific_resistance_fOhm_m2": 0.641, "conductance_per_fOhm_m2": 0.6905, "perfect_crystal's_ballistic_conductance_per_fOhm_m2": 1.24, "percent_of_channels_reflected": 44.3, "program's_estimate_of_the_k_sum's_error_in_the_conductance_percent": 0.7}, "LAK": {"specific_resistance_fOhm_m2": 0.667, "conductance_per_fOhm_m2": 0.6505, "perfect_crystal's_ballistic_conductance_per_fOhm_m2": 1.15, "percent_of_channels_reflected": 43.4, "program's_estimate_of_the_k_sum's_error_in_the_conductance_percent": 0.6}}, "range_across_methods_as_percent_of_their_mean": 3.9, "resistivity_that_one_such_boundary_across_a_line_every_10_nm_would_add_uOhm_cm": {"r²SCAN": 6.53, "PBEsol": 6.41, "LAK": 6.67}, "copper_calculated_likewise": {"boundary": "Σ5 (210)[001] symmetric tilt boundary", "specific_resistance_fOhm_m2": {"r²SCAN": 0.142, "PBEsol": 0.14, "LAK": 0.146}, "this_boundary's_over_that": {"r²SCAN": 4.6, "PBEsol": 4.6, "LAK": 4.6}}, "the_boundary": {"about": "In r²SCAN, for the clean boundary in the periodic bicrystal. A bond joins atoms within 3.8 Å. An atom is disturbed if its neighbours lie, as a root mean square, over a tenth of the shortest bond from their places in either grain.", "lattice_constants_A": [3.151, 3.151, 3.151], "energy_J_m2": 0.627, "excess_volume_A3_per_A2": 0.07, "repeat's_area_A2": 12.2, "the_boundary's_plane_is": "a mirror", "disturbed_atoms_per_nm2": 24.7, "net_bonds_missing_per_nm2": 8.2, "shortest_distances_A": {"bicrystal": {"Mo–Mo": 2.69}, "bulk": {"Mo–Mo": 2.73}}}, "its_electrons": {"method": "r²SCAN", "percent_reflected_at_0.15_eV_below_the_Fermi_level_at_it_and_0.15_eV_above": [42, 44, 44], "least_and_most_Bader_charge_e": {"between_the_crystals": {"Mo": [-0.02, 0.02]}, "in_the_lower_crystal": {"Mo": 0.01}}}, "structure": {"repeat_in_the_plane_A": [[4.4559, 0.0, 0.0], [0.0, 2.7287, 0.0]], "lower_crystal": {"fills_the_heights_below_A": 3.252, "vectors_A": [[0.0, 2.7287, 0.0], [-4.4559, 0.0, 0.0], [2.2279, -0.9096, 1.2863]], "atoms_A": [["Mo", 0.0, 1.364, 6.468]]}, "atoms_between_A": [["Mo", 0.0, 0.464, 3.892], ["Mo", 2.228, 2.274, 5.178], ["Mo", 0.0, 1.361, 6.463], ["Mo", 2.228, 0.455, 7.754], ["Mo", 0.0, 2.282, 9.037], ["Mo", 2.228, 1.356, 10.322], ["Mo", 0.0, 0.455, 11.577], ["Mo", 2.228, 2.257, 12.935], ["Mo", 0.0, 0.455, 14.293], ["Mo", 2.228, 1.356, 15.548], ["Mo", 0.0, 2.282, 16.834], ["Mo", 2.228, 0.455, 18.116], ["Mo", 0.0, 1.361, 19.408], ["Mo", 2.228, 2.274, 20.692], ["Mo", 0.0, 0.464, 21.978]], "upper_crystal": {"fills_the_heights_above_A": 22.618, "vectors_A": [[0.0, -2.7287, 0.0], [4.4559, 0.0, 0.0], [-2.2279, 0.9096, 1.2863]], "atoms_A": [["Mo", 0.0, 1.364, 19.403]]}}, "notes_on_the_results": {"doubts": ["In the transmission's longer slab r²SCAN leaves a force of 0.11 eV/Å on a relaxed atom."]}, "run_times": ["r²SCAN relaxation between two leads, in our DFT code (25 atoms): 26 s on 16 vCPUs (AMD EPYC).", "r²SCAN transmission in our DFT code (39 atoms): 72 s on one H200.", "PBEsol transmission in our DFT code (39 atoms): 55 s on one H200.", "LAK transmission in our DFT code (39 atoms): 66 s on one H200."]}